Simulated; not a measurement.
{"material": "amorphous Ge₂₄Sb₂₀Se₅₀.₄Te₅.₆", "family": "chalcogenide glasses", "design": {"Ge": 24, "As": 0, "Sb": 20, "Si": 0, "Ga": 0, "chalcogens": {"Se": 90, "Te": 10}}, "nominal_atomic_percent": {"Ge": 24, "Sb": 20, "Se": 50.4, "Te": 5.6}, "method": "A learned potential (a NEP fitted to r²SCAN-D3) cooled 16 melts of about 400 atoms from 1400 K at 0.5 K/ps in LAMMPS. The melts were cooled under 0.1 GPa, which was then released. The densities and neighbours are the potential's, at 300 K, over the 16 that stayed amorphous. The mean coordination counts an atom's neighbours, which lie within 1.18 times the sum of the covalent radii. The neighbours are counted in the same way. The rest are means over small cells, which the potential quenched faster. r²SCAN-D3 in the DFT code relaxed the atoms without spin, in a cell whose volume the potential had set, and HSE06 was run on the result. A gap lies between a cell's highest filled and lowest empty levels at Γ. The gap without tail states leaves about four orbitals per hundred atoms out of each band. The formation energy is from the elements' crystals, with no correction. The quench is many orders of magnitude faster than any real melt's, and the glass has no hydrogen or pores, so a deposited film may be denser or lighter. This composition may crystallise or unmix when it is really melted. In tests r²SCAN-D3 lowered the potential's resting cells by 20 to 75 meV/atom, so the potential's structures are approximate.", "check_against_measurements": {"summary": "This method's density was compared with 44 bulk chalcogenide glasses. It was 5% low on average and 12% low at worst, and a change between any two was off by 4.4% (root mean square). Between like glasses of one series it did no better than keeping the volume of an atom constant. The error follows the composition, for a reason that is unchecked. Ge–As–Se glasses with at most 25% Ge and at least 60% Se were 6 to 10% too light and GeS₂ 12%, while selenides with 33 to 40% Ge were within 2%, glasses with Ga within about 3%, and tellurides 0 to 5% too light. The number density is the same quantity over the known mean mass, so it has the same errors. No deposited film was compared, and nor was any gap, formation energy or coordination number.", "properties": {"density": {"bar": "met", "least_change_taken_as_resolved": "13%"}, "number density": {"bar": "met", "least_change_taken_as_resolved": "13%"}}}, "density_g_per_cm3": {"mean": 4.871, "standard_error": 0.008}, "atoms_per_nm3": {"mean": 33.063, "standard_error": 0.052}, "mean_coordination": {"mean": 2.812, "standard_error": 0.005}, "formation_energy_ev_per_atom": {"mean": -0.141, "standard_error": 0.003}, "r2scan_gap_ev": {"mean": 0.934, "standard_error": 0.054}, "r2scan_gap_without_tail_states_ev": {"mean": 1.49, "standard_error": 0.037}, "hse06_gap_ev": {"mean": 1.268, "standard_error": 0.056}, "hse06_gap_without_tail_states_ev": {"mean": 1.863, "standard_error": 0.038}, "each_glass_density_g_per_cm3": [4.873, 4.86, 4.82, 4.905, 4.916, 4.832, 4.869, 4.888, 4.85, 4.883, 4.888, 4.93, 4.891, 4.842, 4.835, 4.859], "neighbours": {"Ge": {"Ge": {"number": 0.326, "distance_angstrom": 2.542}, "Sb": {"number": 0.191, "distance_angstrom": 2.753}, "Se": {"number": 2.931, "distance_angstrom": 2.455}, "Te": {"number": 0.268, "distance_angstrom": 2.717}}, "Sb": {"Ge": {"number": 0.23, "distance_angstrom": 2.753}, "Sb": {"number": 0.359, "distance_angstrom": 2.962}, "Se": {"number": 2.196, "distance_angstrom": 2.687}, "Te": {"number": 0.39, "distance_angstrom": 2.934}}, "Se": {"Ge": {"number": 1.396, "distance_angstrom": 2.455}, "Sb": {"number": 0.872, "distance_angstrom": 2.687}}, "Te": {"Ge": {"number": 1.148, "distance_angstrom": 2.717}, "Sb": {"number": 1.394, "distance_angstrom": 2.934}, "Te": {"number": 0.006, "distance_angstrom": 2.784}}}, "small_cells": {"asked": 6, "relaxed": 6, "with_hse06": 6, "whose_relaxation_ended_early": 0, "with_crystalline_order": 0}, "run_times": ["a learned potential's quench at 0.5 K/ps in LAMMPS, 4 melts to a run, 4 runs (399 to 401 atoms): 7,008 to 7,135 s each on 4 vCPUs (AMD EPYC).", "a learned potential's quench of 6 small cells in LAMMPS (79 atoms): 231 s on 4 vCPUs (AMD EPYC).", "r²SCAN-D3 relaxation, 6 runs (79 to 82 atoms): 222 to 714 s each on 16 vCPUs (AMD EPYC, Intel Xeon).", "r²SCAN-D3 single point, 6 runs (79 to 82 atoms): 10 to 16 s each on 16 vCPUs (AMD EPYC).", "HSE06 single point, 6 runs (79 to 82 atoms): 23 to 76 s each on 16 vCPUs (AMD EPYC, Intel Xeon)."]}